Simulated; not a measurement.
{"formula": "RbMg(CO3)F", "space_group": "P-62m", "property": "large polarons", "method": {"name": "r²SCAN, by Fröhlich's model and Feynman's solution of it, from the band masses, the Born charges and the vibrations at Γ", "program": "dft", "known_error": "In our tests on six simple semiconductors and halides, the electrons' coupling lay within 20% of the value that follows from measurements in five (listed by Devreese, arXiv:cond-mat/0004497) and was half of it in CuCl (whose measured phonon we took from memory), and holes, edges of d or f bands and compounds of Pb, Bi or Po weren't tested."}, "notes": ["Masses are in electron masses, at the polar phonons' energy from each band edge, and α is the Fröhlich coupling. The model leaves out short-range forces, which can trap a carrier whatever its α.", "The remaining notes are on the crystal's structure and ground state.", "The gap in r²SCAN is typically 20 to 30% too narrow, by our tests."], "structure": {"cell": {"a": 9.017, "c": 3.934}, "sites": [["Rb", "3f", 0.3846, 0, 0], ["Mg", "3g", 0.7211, 0, 0.5], ["C", "1b", 0, 0, 0.5], ["C", "2d", "1/3", "2/3", 0.5], ["O", "3g", 0.1425, 0, 0.5], ["O", "6k", 0.2012, 0.6849, 0.5], ["F", "3f", 0.7233, 0, 0]], "relaxed_in": "r²SCAN", "starting_structure": "a measured one from the Crystallography Open Database"}, "values": {"electron_frohlich_coupling": 3.76, "electron_polaron_binding_meV": 185, "electron_polaron_mass_m_e": 1.3, "hole_frohlich_coupling": 9.79, "hole_polaron_binding_meV": null, "hole_polaron_mass_m_e": null, "mean_longitudinal_polar_phonon_meV": 46}, "ground_state": {"method": "r²SCAN", "program": "dft", "energy_above_hull_meV_per_atom": 0, "magnetic_order": "none"}, "notes_on_the_results": {"notes": ["ε∞ is 2.34 and ε₀ is 6.44, and 1/ε∞ − 1/ε₀, as a mean over directions, is 0.272. The longitudinal polar modes that screen most lie between 16 and 192 meV. One mean stands for them only roughly.", "Electrons, at Γ: the conductivity mass is 0.56, and α uses ⟨√m⟩² = 0.56. Summed over the polar modes, α is 3.76, and with a mean phonon of 46 meV the length √(ħ/2mω) is 12.1 Å. The polaron is bound by 185 meV, and its mass is 1.3.", "Holes, at A: the conductivity mass is 2.9, and α uses ⟨√m⟩² = 3.7. Summed over the polar modes, α is 9.79, and with a mean phonon of 45 meV the length √(ħ/2mω) is 4.8 Å. The polaron is bound by 586 meV, and its mass is 1300. With the band's anisotropy, the coupling is taken to add to the polaron's mass as α = 13.21 would in a round band. By direction and band, the masses run from about 1.9 to 26 or more, so one mass stands for them only roughly. The polaron's binding and mass count as no value, since so strongly coupled a carrier may well trap itself and hop, which a large polaron's model doesn't describe. At 0.80 Å⁻¹ from this edge the band is still within 0.03 eV of it, where even the heaviest fitted mass would put it 0.09 eV away. So the band is flatter along that way than the model takes it to be, or has another valley there, and these carriers' values are rough."]}, "run_times": {"this_property": ["r²SCAN DFPT Γ-point phonons, permittivity and Born charges with their ground state (21 atoms, 54 k-points, further k-points of its own for the field's response): 49 s on 16 vCPUs (AMD EPYC).", "r²SCAN single point with band energies, 2 runs (21 atoms, 54 k-points, bands at 42 k-points): 12 to 16 s each on 16 vCPUs (AMD EPYC).", "Together these used 21 vCPU-minutes."]}}